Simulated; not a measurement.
{"formula": "NiPt2Cu2", "space_group": "C2/m", "property": "magnetic moments under pressure", "method": {"name": "r²SCAN, from cells of slightly less and more volume with the shape and atoms relaxed, at 0 K", "program": "dft", "known_error": "In our tests of r²SCAN on three strongly magnetic metals, the net moment's fall with pressure was within 12% of the measured one in two of them, but three times too small in YFe₂, and in 29 crystals whose d ln m/d ln V was 1 or more, another meta-GGA found no magnetic order in half, and typically differed by a factor of two in the rest."}, "notes": ["The values leave out spin–orbit coupling.", "The remaining notes are on the crystal's structure and ground state.", "r²SCAN can give a metal moments that are too large, or that the real one lacks, and can choose the wrong order."], "structure": {"cell": {"a": 8.161, "b": 3.786, "c": 5.773, "beta": 133.15}, "sites": [["Ni", "2a", 0, 0, 0], ["Pt", "4i", 0.4048, 0, 0.1982], ["Cu", "4i", 0.1967, 0, 0.5921]], "relaxed_in": "r²SCAN", "starting_structure": "a calculated one from the Alexandria database"}, "values": {"log_moment_slope_with_log_volume": 1.01, "hydrostatic_bulk_modulus_GPa": 206}, "ground_state": {"method": "r²SCAN", "program": "dft", "energy_above_hull_meV_per_atom": 47, "magnetic_order": "ferromagnetic"}, "notes_on_the_results": {"notes": ["With 2% less and more volume (steps of 0.02 in ln V), and the shape and atoms relaxed, in the same magnetic order, the pressure changes by +4.33 and −3.89 GPa, which is a bulk modulus of 206 GPa. Each 1% of volume changes a by 0.37%, b by 0.31% and c by 0.39%, and the angles too.", "The integral of the spin density's size, which is 0.29 μB per atom, changes by −2.01% when squeezed and by +2.04% when stretched, so d ln m/d ln V is 1.01. The net moment changes by −0.019 and +0.020 μB per formula unit."]}, "run_times": {"this_property": ["r²SCAN relaxation in a fixed cell, 9 runs (5 atoms, 1,296 k-points, spin-polarised): from 22 s to 31 s (both of those: 2 steps) on 16 vCPUs, summing to 4.2 min."]}}